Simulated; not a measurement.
{"formula": "UGeCl6", "space_group": "R-3", "property": "refractive index and optical absorption", "method": {"name": "r²SCAN+U by independent particles, moved to HSE06's gap, without excitons, local fields, phonons or spin–orbit coupling", "program": "dft", "known_error": "We have no test on magnets, and in our tests on 54 other crystals with direct gaps over 1.2 eV, it missed the refractive index measured below the gap by 3% on average."}, "notes": ["In a magnet one shift for all transitions is crude, and those within an ion's own shell, which colour many such crystals, are missing. With uranium, spin–orbit coupling could lower the edge by anything from almost nothing to about 1.2 eV, and no value from this spectrum is corrected for that. If p, d or f levels of uranium form a band edge, spin–orbit coupling mixes them, which can brighten a weak or forbidden transition, though not one that parity forbids. r²SCAN+U misplaces the f levels of uranium, so the transitions from or to them are unreliable.", "Spin–orbit coupling, which is left out, splits a partly filled f shell, and may change the gap and this spectrum markedly.", "The onsets share the error of HSE06's gap. We have no test on such magnets, and in our tests on four magnetic dioxides of actinides HSE06 missed the measured gap by 0.3 eV on average.", "Coordinates of k are in the reciprocal axes of the conventional cell.", "The remaining notes are on the crystal's structure and ground state.", "The ground state's moments on uranium are the spins alone, without the orbital moments that spin–orbit coupling brings. The real moments on uranium, and their order, may be quite different, or they may vanish.", "In our tests on UO₂, CeO₂ and CeF₃, the gap in r²SCAN+U was about 1 to 3 eV too narrow (against the measured gaps in Chen and Kaltsoyannis, J. Phys. Chem. C 126, 11426, 2022; Lukens et al., Chemical Science, 2023; and Itoh et al., Journal of Luminescence, 2009).", "With spin–orbit coupling a gap in r²SCAN+U is usually too narrow, so it needn't be nearer the real one than the gap without.", "r²SCAN+U can choose the wrong magnetic order, or give one to a crystal that really has none."], "caution": "The crystal's structure or ground state is in some doubt; see the notes after the results.", "structure": {"cell": {"a": 6.545, "c": 18.393}, "sites": [["U", "3a", 0, 0, 0], ["Ge", "3b", 0, 0, 0.5], ["Cl", "18f", 0.0043, 0.3405, 0.7506]], "relaxed_in": "r²SCAN+U (U = 1 eV on uranium)", "starting_structure": "a calculated one from the Alexandria database"}, "values": {"refractive_index_at_long_wavelengths": 1.98, "electronic_permittivity": 3.92, "refractive_index_at_589_nm": 2.06, "refractive_index_at_589_nm_by_polarisation": {"across c": 2.05, "along c": 2.07}, "birefringence_at_long_wavelengths": 0.016, "birefringence_at_589_nm": 0.018, "abbe_number": null, "onset_of_direct_absorption_at_1_per_μm_eV": 2.77, "onset_above_band_gap_eV": 0.35, "onset_of_direct_absorption_at_10_per_μm_eV": 3.73, "direct_absorption_at_589_nm_per_μm": 0, "efficiency_of_an_ideal_solar_cell_0.5_μm_thick_by_direct_absorption_percent": 6.0}, "ground_state": {"method": "r²SCAN+U", "program": "dft", "energy_above_hull_meV_per_atom": 66, "magnetic_order": "ferromagnetic", "kind_of_order_is_decided_in_this_method": false}, "notes_on_the_results": {"notes": ["Every transition is moved up by 1.30 eV, which makes the least direct gap 2.68 eV, as in HSE06. The band gap in HSE06 is 2.42 eV, and without phonons nothing is absorbed between the two.", "The transition across r²SCAN+U's least direct gap, at the zone-boundary point k = (0, 0, 1.5), is forbidden or nearly so: its Kane energy 2|p|²/m is under 0.01 eV. The first transition at that point whose mean Kane energy is 1 eV or more lies 1.65 eV higher.", "The polarisations' onsets lie close together: their spread, from where one reaches 1 per μm to where all do, is 0.01 eV.", "Up to 10 eV, the mean ε₂, smoothed by 0.1 eV, has 5 peaks, of which the lowest in energy and the most prominent are 0.46 at 3.1 eV, 1.0 at 3.8 eV, 4.9 at 5.8 eV and 5.3 at 7.5 eV.", "The mean index rises by 0.0743 from 656 to 486 nm, for an Abbe number of 14.2, which doesn't count, since the crystal absorbs at or near those wavelengths.", "Sunlight (AM1.5G) offers 7.3 mA/cm² above the band gap of 2.42 eV, of which a film 500 nm thick on a mirror, with no reflection at its front, absorbs 3.1 by direct transitions. With only the radiative loss of a perfect absorber with that gap, a film's efficiency would be 6.0%.", "The remaining notes are on the crystal's structure and ground state.", "The magnetic order is undecided, since the lowest states are too close to rank with confidence.", "The gap depends on the order: in r²SCAN+U and on the same k-points, another state, with opposed spins and no net moment, has a gap that is 0.19 eV wider."]}, "run_times": {"this_property": ["HSE06 single point with band energies, 2 runs (8 atoms, 50 k-points, bands at 2 k-points, spin-polarised): 1.7 to 8.0 min each on 16 vCPUs (Intel Xeon).", "PBEsol+U single point, 2 runs (8 atoms, 16 k-points, spin-polarised): 8 to 11 s each on 4 vCPUs (Intel Xeon).", "PBEsol+U search for the lowest filling of the orbitals (8 atoms, 16 k-points, spin-polarised, light settings): 28 s on 4 vCPUs (Intel Xeon).", "r²SCAN+U single point with independent-particle optics, 2 runs (8 atoms, 200 k-points, spin-polarised): 76 s (1 k-point for the optics, 26 empty bands) and 23 min (53 empty bands, k·p interpolation between the k-points) on 4 vCPUs (Intel Xeon).", "Together these used 4.2 vCPU-hours."]}}